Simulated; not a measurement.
{"formula": "Nb2C", "space_group": "Pnma", "property": "optical response and colour of a metal", "method": {"name": "r²SCAN", "program": "dft", "known_error": "In our tests on 21 metals, its reflectance near 633 nm missed the measured one by 4 percentage points in the median, but by 19 to 28 in copper, TiN and AuAl₂, and in an earlier test by 38 in VN."}, "notes": ["The spectrum is that of independent particles, without local fields or spin–orbit coupling. The free electrons' damping isn't calculated, but taken as 0.1 eV. The transitions between bands are smeared by 0.1 eV, and their lifetimes, which would smooth peaks and dips, are left out.", "A reflectance is a flat surface's at normal incidence, and the colour is that of its mirror reflection in daylight. They and ε are means over polarisations. The film is free-standing and has that mean ε, and the sunlight is AM1.5G. The sphere is far smaller than the wavelength, and a value for a range is a mean over photon energy.", "The lowest plasmon is taken as the first energy at which ε₁ rises through zero with an ε₂ under 2, or under 5 if that zero is sharp. The strongest peak of energy loss can lie far higher. Over 8 eV ε₁ often grazes zero, so the plasmon can be many eV wide, and another zero could have counted. Its energy hasn't been tested against measurement."], "values": {"unscreened_plasma_energy_of_free_electrons_eV": 2.29, "least_unscreened_plasma_energy_over_polarisations_eV": 2.12, "polarisation_of_plasmon_and_onset": "along c", "lowest_plasmon_eV": 20.95, "interband_onset_eV": null, "reflectance_percent": {"450 nm": 50, "550 nm": 52, "633 nm": 54, "650 nm": 54}, "permittivity_at_633_nm": {"ε1": 5.3, "ε2": 24}, "interband_ε2": {"0.5 eV": 58, "0.75 eV": 47, "1 eV": 39, "1.25 eV": 32, "1.5 eV": 30, "2 eV": 24, "3 eV": 17, "5 eV": 12}, "colour_CIELAB": {"L*": 77, "a*": 0, "b*": 2, "C*": 2}, "sunlight_absorbed_by_an_opaque_piece_percent": 44, "daylight_through_a_10_nm_film_percent": 20, "width_of_hyperbolic_range_eV": 0.0, "absorption_of_a_small_sphere_in_water_um2_per_um3": {"400 to 700 nm": 11, "700 to 1350 nm": 4.0}, "mean_interband_ε2_from_800_to_2500_nm": 40}, "structure": {"cell": {"a": 10.973, "b": 3.093, "c": 4.976}, "sites": [["Nb", "4c", 0.0461, 0.25, 0.246], ["Nb", "4c", 0.2033, 0.25, 0.7348], ["C", "4c", 0.3756, 0.25, 0.4902]], "relaxed_in": "r²SCAN", "starting_structure": "a calculated one from the Materials Project"}, "ground_state": {"method": "r²SCAN", "program": "dft", "energy_above_hull_meV_per_atom": 0, "magnetic_order": "none"}, "notes_on_the_results": {"notes": ["The free electrons' plasma energy is 2.29 eV (2.1 along a, 2.2 along b and 2.6 along c). The plasmon is given for light polarised along c, where the crystal conducts best. That polarisation's ε₁ first rises through zero at 0.37 eV, but with an ε₂ of 78 that is too damped to count as a plasmon. The lowest zero that is sharp, or has little loss, is the plasmon at 20.95 eV.", "For light polarised along c, the ε₂ of the transitions between bands is already over 1 at 0.3 eV, the lowest energy that is looked at, so no onset is given. A clear window, in which it stays under 1 just above the plasmon, is looked for only where the plasmon lies under 5 eV.", "At 633 nm, depending on the polarisation, it reflects 52% along a, 56% along b and 53% along c, a contrast of 4 points.", "The absorption of a small sphere of it in water has no strong, clear peak between 0.5 and 5 eV, but rises to 42 μm² per μm³ by 5 eV. The sphere's plasmon needs ε₁ near −3.5 and a small ε₂.", "From 4.30 eV to 5.15 eV, ε₁ is negative for one polarisation and positive for another, and that is the widest of several such stretches. But to count as hyperbolic it has to be larger in size than ε₂ in both, and no such range is 0.05 eV wide. Within that stretch it comes nearest at 4.64 eV, where ε is 1.4 + 13i along a, −1.9 + 13i along b and 0.33 + 13i along c."]}, "run_times": {"this_property": ["r²SCAN single point with independent-particle optics (12 atoms, 360 k-points, 93 empty bands): 25 min on 4 vCPUs (AMD EPYC)."]}}